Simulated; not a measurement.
{"formula": "KAg2CeCl8", "space_group": "P-1", "property": "effective masses", "method": {"name": "r²SCAN+rVV10 without spin–orbit coupling or phonons, as the bare bands' conductivity masses, averaged over each edge's carriers at 300 K", "program": "The DFT code and BoltzTraP2 26.3.1", "known_error": "We have no test on magnets or on f bands, whose masses depend strongly on the functional."}, "notes": ["A carrier's mass is the harmonic mean over directions.", "The distance to the next band is the least at one k-point, among the states within 0.1 eV of the edge.", "The moments are held in their order, which a real crystal may have lost at 300 K. Another order, even of nearly the same energy, can halve or double a heavy mass.", "Values are capped at 50 mₑ. A heavier mass is only rough, and the interpolation's noise can make it far too light.", "The remaining notes are on the crystal's structure and ground state.", "r²SCAN+rVV10 can choose the wrong magnetic order, or give one to a crystal that really has none."], "caution": "Some of these results are doubtful; see the notes after them.", "values": {"electron_mass_mₑ": 1.8, "electron_masses_by_direction_mₑ": {"at 3° from a": 0.63, "at 17° from [111]": 19, "at 21° from [01−1]": "over 50"}, "electron_density_of_states_mass_mₑ": 5.0, "effective_density_of_conduction_states_at_300_K_per_cm3": 2.8e+20, "distance_to_the_next_conduction_band_of_its_spin_eV": 0.45, "hole_mass_mₑ": 1.7, "hole_masses_by_direction_mₑ": {"along a": 0.58, "at 18° from [011]": 23, "at 19° from [01−1]": "over 50"}, "hole_density_of_states_mass_mₑ": 6.1, "effective_density_of_valence_states_at_300_K_per_cm3": 3.7e+20, "distance_to_the_next_valence_band_of_its_spin_eV": 0.07}, "structure": {"cell": {"a": 6.345, "b": 6.256, "c": 8.763, "alpha": 97.43, "beta": 107.72, "gamma": 91.71}, "sites": [["K", "1a", 0, 0, 0], ["Ag", "2i", 0.4755, 0.3825, 0.7994], ["Ce", "1b", 0, 0, 0.5], ["Cl", "2i", 0.2117, 0.4812, 0.9595], ["Cl", "2i", 0.2323, 0.3644, 0.5123], ["Cl", "2i", 0.2343, 0.8266, 0.3234], ["Cl", "2i", 0.3025, 0.9293, 0.7693]], "relaxed_in": "r²SCAN+rVV10", "starting_structure": "a calculated one from the Alexandria database"}, "ground_state": {"method": "r²SCAN+rVV10", "program": "dft", "energy_above_hull_meV_per_atom": 74, "magnetic_order": "antiferromagnetic"}, "notes_on_the_results": {"notes": ["Electrons: 0.63 mₑ at 3° from a, 18.8 at 17° from [111] and 100 at 21° from [01−1], with a harmonic mean of 1.81. Their density-of-states mass, with all bands and valleys, is 5.02 mₑ. At the edge's own wavevector, the next band of its spin lies 0.55 eV higher. Among the states within 0.1 eV of the edge, that vertical distance falls to about 0.45 eV.", "Holes: 0.58 mₑ along a, 22.9 at 18° from [011] and 200 at 19° from [01−1], with a harmonic mean of 1.70. Their density-of-states mass, with all bands and valleys, is 6.06 mₑ. At the edge's own wavevector, the next band of its spin lies 0.27 eV lower. Among the states within 0.1 eV of the edge, that vertical distance falls to about 0.07 eV.", "HSE06 puts a band edge in another valley, so the masses may differ from these.", "The gap of these bands, 0.17 eV, is well under HSE06's, 0.48, so their edges may be other states than the real ones, or have other shapes.", "The conduction band may be cerium's 4f, which r²SCAN misplaces.", "The magnetic cell is twice as large as the crystal's primitive cell. That folds the bands, so the next band can be the same one, brought from another wavevector.", "The remaining notes are on the crystal's structure and ground state.", "In r²SCAN+rVV10, a gap as narrow as this crystal's is often half the real one, or less."]}, "run_times": {"this_property": ["r²SCAN+rVV10 single point with band energies, 6 runs (24 atoms, 160 k-points, spin-polarised): from 93 s (bands at 282 k-points) to 5.0 min (bands at 270 k-points) on 16 vCPUs, summing to 20 min.", "BoltzTraP2, band interpolation and Boltzmann transport (24 atoms, 8 bands, 582 irreducible k-points): 8 s on 4 vCPUs (AMD EPYC).", "Together these used 5.3 vCPU-hours."]}}